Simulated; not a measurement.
{"material": "amorphous Si₀.₆La₀.₄O₁.₃₁N₀.₃₃ on Si", "family": "amorphous insulators on silicon, germanium and other cubic channels", "design": {"channel": "Si", "host": "Si", "guest": "La", "share": 0.4, "nitrogen": 0.2}, "what": "one periodic stack of amorphous Si₀.₆La₀.₄O₁.₃₁N₀.₃₃ and Si(001), with two interfaces", "formula": "La18N18O70Si115", "method": "A stack is periodic, with two abrupt interfaces on Si(001), and has no native oxide, interlayer, hydrogen or fixed charge. The insulator has just enough extra anions to take the electrons of the faces' cut bonds. The insulator was melted and quenched between the faces by the learned potential PET-MAD, with every mass set to 25 u, under restraints that keep the channel whole, its back bonds free of anions, the anions apart and the film unpolarised. Then r²SCAN relaxed it for up to about eight steps at one k-point, with the channel's inner planes held, and lined up the two sides by the potentials at their atoms. The insulator's edges are medians over 6 cells of the glass alone, which PET-MAD quenched and r²SCAN relaxed. They are from PBE0 with 1/ε∞ of exact exchange, in one snapshot of PET-MAD's zero-point and 300 K vibrations. The channel's edges are HSE06's at r²SCAN's lattice, with the valence edge raised as spin–orbit coupling raises r²SCAN's. The code is our DFT code, but for the channel's lattice and spin–orbit shift and the glass's ε∞, which are VASP's.", "check_against_measurements": {"summary": "This method failed its check, against internal photoemission from one group on 12 channels and photoemission from seven groups on silicon. Between channels, a change in the insulator's conduction edge over the channel's valence edge was 0.68 eV off (root mean square), where 0.5 was allowed and predicting no change gives 0.70. A change of insulator was 0.69 eV off for electrons, against 0.64, and 0.87 for holes, against 0.92. Without silica, both were about twice as far off as predicting no change. Against internal photoemission, the conduction edges of insulators other than silica lay 0.5 eV too low on silicon, on average, and 0.5 eV too high on germanium. Barriers for holes were 0.7 eV too high on average, and Al₂O₃'s and HfO₂'s on silicon 0.9 to 2.3 eV too high. Nine of the alloy channels weren't compared, SiGe among them. The channel's gap, which the barrier for electrons subtracts, is unchecked, as are the density, the permittivity and the bonds.", "properties": {}}, "caveats": ["The potential feels no long-range field, and it sets where the ions near the interface end up, and so the interface's dipole. Melting eight pairs again in r²SCAN moved their mean barriers by up to 0.7 eV, and the standard errors leave that out.", "A stack has a gap if r²SCAN gives it over 0.3 eV at its one k-point. The others are averaged in, and the mean is unsound if they are the majority.", "By our own rule, a cell is partly crystallised if its cations' strongest Bragg peak is over half a perfect crystal's. Glassy ones have 0.15 to 0.4 of it, and some lie between.", "The hybrid's gaps of these glasses can miss those of real films by about 2 eV either way. Silica's is 9.9 eV against a measured 8.9 (Afanas'ev and Stesmans, 2000)."], "against_photoemission": "This very pair wasn't compared. In the check's Si₀.₅₇Hf₀.₄₃O₁.₂₆N₀.₄₉ on Si, the insulator's conduction edge over the channel's valence edge is 0.38 eV above one group's measured value, and the barrier for holes is 0.60 eV above one group's measured value. Nitrogen moves the valence edge, and this design may miss by another amount.", "this_stack": {"electron_barrier_ev": 2.22, "hole_barrier_ev": 2.577, "r2scan_gap_at_one_k_point_ev": 1.233}, "mean_of_all_stacks": {"electron_barrier_ev": 2.025, "hole_barrier_ev": 2.772, "percent_with_a_gap": 70.0}, "partly_crystallised": false, "strongest_bragg_peak_of_the_cations": 0.174, "mean_atom_of_the_channel_faces": {"bonds_to_insulator_anions": 2.0, "bonds_to_insulator_cations": 0.0, "bonds_along_the_face": 0.0, "share_with_under_four_bonds": 0.0}, "largest_force_left_ev_angstrom": 0.135, "quench_ps": 14.1, "structure_from_learned_potential": {"lattice_angstrom": [[10.88, 0.0, 0.0], [0.0, 10.88, 0.0], [0.0, 0.0, 31.503]], "sites_fractional": [["Si", 0.9854, 0.9882, 0.4337], ["Si", 0.2988, 0.2583, 0.4236], ["Si", 0.9837, 0.4552, 0.4261], ["Si", 0.2589, 0.7779, 0.4381], ["Si", 0.4684, 0.9879, 0.4324], ["Si", 0.7662, 0.2697, 0.4189], ["Si", 0.4902, 0.4685, 0.439], ["Si", 0.7786, 0.7774, 0.4339], ["Si", 0.1412, 0.3688, 0.3856], ["Si", 0.3874, 0.1178, 0.38], ["Si", 0.1283, 0.8805, 0.3902], ["Si", 0.3705, 0.6206, 0.3984], ["Si", 0.6284, 0.3954, 0.385], ["Si", 0.8809, 0.1203, 0.386], ["Si", 0.6261, 0.8794, 0.3937], ["Si", 0.8839, 0.6265, 0.3914], ["Si", 0.0065, 0.2478, 0.3444], ["Si", 0.2477, 0.999, 0.3435], ["Si", 0.0051, 0.7522, 0.3467], ["Si", 0.255, 0.5075, 0.3463], ["Si", 0.5091, 0.2572, 0.3434], ["Si", 0.747, 0.9982, 0.3458], ["Si", 0.5002, 0.7456, 0.3506], ["Si", 0.7581, 0.5129, 0.3442], ["Si", 0.125, 0.125, 0.3022], ["Si", 0.375, 0.375, 0.3022], ["Si", 0.125, 0.625, 0.3022], ["Si", 0.375, 0.875, 0.3022], ["Si", 0.625, 0.125, 0.3022], ["Si", 0.875, 0.375, 0.3022], ["Si", 0.625, 0.625, 0.3022], ["Si", 0.875, 0.875, 0.3022], ["Si", 0.0, 0.0, 0.259], ["Si", 0.25, 0.25, 0.259], ["Si", 0.0, 0.5, 0.259], ["Si", 0.25, 0.75, 0.259], ["Si", 0.5, 0.0, 0.259], ["Si", 0.75, 0.25, 0.259], ["Si", 0.5, 0.5, 0.259], ["Si", 0.75, 0.75, 0.259], ["Si", 0.125, 0.375, 0.2158], ["Si", 0.375, 0.125, 0.2158], ["Si", 0.125, 0.875, 0.2158], ["Si", 0.375, 0.625, 0.2158], ["Si", 0.625, 0.375, 0.2158], ["Si", 0.875, 0.125, 0.2158], ["Si", 0.625, 0.875, 0.2158], ["Si", 0.875, 0.625, 0.2158], ["Si", 0.0, 0.25, 0.1727], ["Si", 0.25, 0.0, 0.1727], ["Si", 0.0, 0.75, 0.1727], ["Si", 0.25, 0.5, 0.1727], ["Si", 0.5, 0.25, 0.1727], ["Si", 0.75, 0.0, 0.1727], ["Si", 0.5, 0.75, 0.1727], ["Si", 0.75, 0.5, 0.1727], ["Si", 0.125, 0.125, 0.1295], ["Si", 0.375, 0.375, 0.1295], ["Si", 0.125, 0.625, 0.1295], ["Si", 0.375, 0.875, 0.1295], ["Si", 0.625, 0.125, 0.1295], ["Si", 0.875, 0.375, 0.1295], ["Si", 0.625, 0.625, 0.1295], ["Si", 0.875, 0.875, 0.1295], ["Si", 0.9973, 0.9991, 0.0843], ["Si", 0.2514, 0.2479, 0.0862], ["Si", 0.0007, 0.4997, 0.0858], ["Si", 0.2436, 0.7587, 0.0877], ["Si", 0.5067, 0.9926, 0.0876], ["Si", 0.7426, 0.2548, 0.0856], ["Si", 0.5046, 0.4976, 0.085], ["Si", 0.7546, 0.7453, 0.083], ["Si", 0.124, 0.3711, 0.0435], ["Si", 0.3854, 0.1205, 0.0466], ["Si", 0.1183, 0.8702, 0.0389], ["Si", 0.3789, 0.6379, 0.0499], ["Si", 0.623, 0.3737, 0.0362], ["Si", 0.8663, 0.1281, 0.0441], ["Si", 0.6196, 0.8664, 0.0402], ["Si", 0.8819, 0.6172, 0.0372], ["Si", 0.9752, 0.2673, 0.0011], ["Si", 0.2795, 0.9772, 0.0066], ["Si", 0.0397, 0.7101, 0.9904], ["Si", 0.2485, 0.5199, 0.011], ["Si", 0.5107, 0.22, 0.996], ["Si", 0.7215, 0.0207, 0.0016], ["Si", 0.4699, 0.7582, 0.9954], ["Si", 0.7821, 0.4631, 0.9924], ["Si", 0.5391, 0.2214, 0.4743], ["La", 0.7153, 0.684, 0.816], ["O", 0.0504, 0.3301, 0.6169], ["O", 0.4487, 0.8594, 0.7627], ["O", 0.2747, 0.4791, 0.8348], ["O", 0.6166, 0.4858, 0.5695], ["O", 0.1762, 0.0869, 0.6683], ["O", 0.8538, 0.6537, 0.8798], ["O", 0.0547, 0.4873, 0.4705], ["N", 0.0597, 0.7945, 0.8571], ["O", 0.4415, 0.8994, 0.538], ["O", 0.2546, 0.05, 0.9615], ["O", 0.2076, 0.1955, 0.9028], ["O", 0.6745, 0.4738, 0.8436], ["O", 0.0588, 0.9523, 0.7873], ["O", 0.6535, 0.1721, 0.6292], ["N", 0.419, 0.2501, 0.9499], ["O", 0.0115, 0.8395, 0.5596], ["Si", 0.5772, 0.3902, 0.8696], ["Si", 0.4703, 0.6345, 0.9039], ["Si", 0.0704, 0.4141, 0.5171], ["O", 0.2554, 0.4523, 0.6091], ["La", 0.5816, 0.728, 0.538], ["O", 0.2515, 0.4168, 0.9143], ["La", 0.0408, 0.1527, 0.8222], ["O", 0.7956, 0.6748, 0.5633], ["O", 0.6717, 0.1988, 0.4513], ["O", 0.536, 0.512, 0.4892], ["O", 0.9009, 0.6839, 0.7712], ["O", 0.3632, 0.6439, 0.5624], ["La", 0.3759, 0.6925, 0.7975], ["O", 0.3932, 0.4043, 0.5475], ["La", 0.9144, 0.888, 0.7388], ["O", 0.8909, 0.875, 0.4478], ["Si", 0.037, 0.6396, 0.7556], ["Si", 0.5587, 0.2561, 0.6589], ["La", 0.9371, 0.6743, 0.515], ["O", 0.7193, 0.6022, 0.6372], ["N", 0.1547, 0.7168, 0.7765], ["Si", 0.98, 0.8986, 0.6068], ["N", 0.5725, 0.4117, 0.6553], ["O", 0.9687, 0.2364, 0.892], ["N", 0.6181, 0.2294, 0.7089], ["Si", 0.9977, 0.6957, 0.8894], ["O", 0.9384, 0.3573, 0.8158], ["O", 0.6669, 0.2881, 0.8915], ["O", 0.176, 0.51, 0.5351], ["La", 0.2622, 0.1945, 0.5988], ["O", 0.3534, 0.0728, 0.745], ["N", 0.1094, 0.8486, 0.6396], ["Si", 0.1343, 0.8359, 0.812], ["O", 0.3635, 0.8645, 0.9864], ["O", 0.5461, 0.9898, 0.7011], ["O", 0.3023, 0.9711, 0.6114], ["N", 0.4784, 0.0778, 0.4787], ["Si", 0.4148, 0.951, 0.7253], ["O", 0.0296, 0.0518, 0.4785], ["La", 0.8412, 0.2397, 0.6833], ["O", 0.0768, 0.5578, 0.8839], ["O", 0.8716, 0.3609, 0.4406], ["Si", 0.6396, 0.0867, 0.7288], ["O", 0.2591, 0.2401, 0.8069], ["Si", 0.3463, 0.3601, 0.8117], ["Si", 0.675, 0.4667, 0.621], ["La", 0.2187, 0.8748, 0.903], ["O", 0.0658, 0.5859, 0.6317], ["N", 0.6416, 0.8201, 0.6006], ["O", 0.7384, 0.533, 0.9489], ["Si", 0.5345, 0.4217, 0.5325], ["O", 0.826, 0.3895, 0.7373], ["O", 0.6205, 0.1218, 0.9799], ["Si", 0.2231, 0.5258, 0.8815], ["O", 0.394, 0.0446, 0.8957], ["O", 0.6473, 0.9759, 0.8571], ["N", 0.0929, 0.2625, 0.5243], ["O", 0.4165, 0.2073, 0.6524], ["La", 0.8601, 0.4252, 0.8895], ["O", 0.0189, 0.2484, 0.747], ["La", 0.533, 0.9928, 0.619], ["O", 0.9459, 0.042, 0.6051], ["Si", 0.2992, 0.5119, 0.5644], ["O", 0.7389, 0.7217, 0.4797], ["O", 0.7774, 0.9579, 0.9583], ["O", 0.1694, 0.4057, 0.6832], ["Si", 0.9526, 0.3763, 0.7653], ["O", 0.2138, 0.1787, 0.455], ["O", 0.587, 0.2902, 0.5177], ["La", 0.5978, 0.4399, 0.7365], ["O", 0.1884, 0.7536, 0.4823], ["La", 0.245, 0.2479, 0.7225], ["O", 0.05, 0.1757, 0.969], ["O", 0.3733, 0.8771, 0.446], ["La", 0.4228, 0.0448, 0.8206], ["N", 0.6166, 0.0808, 0.781], ["O", 0.1547, 0.6116, 0.9846], ["O", 0.4706, 0.3222, 0.8393], ["La", 0.2328, 0.8281, 0.5533], ["O", 0.3868, 0.4019, 0.7644], ["N", 0.5184, 0.71, 0.9474], ["Si", 0.1263, 0.4462, 0.6374], ["O", 0.0478, 0.0214, 0.9], ["O", 0.3249, 0.8921, 0.6885], ["O", 0.5709, 0.6195, 0.7697], ["La", 0.7527, 0.7406, 0.9455], ["La", 0.8978, 0.2552, 0.5716], ["O", 0.796, 0.3781, 0.6176], ["O", 0.7691, 0.8848, 0.7898], ["Si", 0.0265, 0.7159, 0.6541], ["Si", 0.76, 0.7269, 0.6114], ["O", 0.4473, 0.1286, 0.5637], ["Si", 0.2242, 0.9509, 0.6554], ["O", 0.836, 0.0909, 0.8286], ["N", 0.2435, 0.0493, 0.5269], ["N", 0.993, 0.7439, 0.941], ["Si", 0.3285, 0.138, 0.9272], ["O", 0.7833, 0.0502, 0.7139], ["O", 0.3641, 0.4706, 0.9817], ["N", 0.8825, 0.3592, 0.9723], ["O", 0.0231, 0.6946, 0.7047], ["N", 0.4907, 0.474, 0.9062], ["Si", 0.145, 0.1357, 0.4979], ["Si", 0.7175, 0.0096, 0.8125], ["Si", 0.3854, 0.4003, 0.9376], ["O", 0.9403, 0.451, 0.5388], ["N", 0.4306, 0.3208, 0.45], ["O", 0.3114, 0.6454, 0.8939], ["O", 0.0456, 0.4911, 0.7554], ["N", 0.8925, 0.7863, 0.6345], ["Si", 0.0689, 0.1558, 0.9191], ["La", 0.7653, 0.1022, 0.9018], ["O", 0.5275, 0.6901, 0.8606], ["Si", 0.4009, 0.0408, 0.5255], ["N", 0.275, 0.8845, 0.8306]]}, "structure_after_r2scan": {"lattice_angstrom": [[10.88, 0.0, 0.0], [0.0, 10.88, 0.0], [0.0, 0.0, 31.503]], "sites_fractional": [["Si", 0.9837, 0.986, 0.4348], ["Si", 0.2966, 0.2577, 0.4239], ["Si", 0.9831, 0.4555, 0.4265], ["Si", 0.2576, 0.777, 0.4381], ["Si", 0.4672, 0.986, 0.4334], ["Si", 0.7657, 0.2697, 0.4198], ["Si", 0.4889, 0.4675, 0.4398], ["Si", 0.7773, 0.7759, 0.4338], ["Si", 0.1408, 0.37, 0.386], ["Si", 0.3866, 0.117, 0.3807], ["Si", 0.1273, 0.8809, 0.3906], ["Si", 0.3699, 0.6199, 0.3989], ["Si", 0.628, 0.3946, 0.3857], ["Si", 0.8799, 0.1195, 0.387], ["Si", 0.6257, 0.8795, 0.3941], ["Si", 0.8831, 0.6259, 0.3914], ["Si", 0.0059, 0.247, 0.3449], ["Si", 0.2474, 0.9984, 0.3435], ["Si", 0.0047, 0.7522, 0.3466], ["Si", 0.2549, 0.5071, 0.3461], ["Si", 0.5083, 0.2566, 0.3436], ["Si", 0.7471, 0.9983, 0.3459], ["Si", 0.4994, 0.7458, 0.3505], ["Si", 0.7573, 0.5113, 0.3442], ["Si", 0.125, 0.125, 0.3022], ["Si", 0.375, 0.375, 0.3022], ["Si", 0.125, 0.625, 0.3022], ["Si", 0.375, 0.875, 0.3022], ["Si", 0.625, 0.125, 0.3022], ["Si", 0.875, 0.375, 0.3022], ["Si", 0.625, 0.625, 0.3022], ["Si", 0.875, 0.875, 0.3022], ["Si", 0.0, 0.0, 0.259], ["Si", 0.25, 0.25, 0.259], ["Si", 0.0, 0.5, 0.259], ["Si", 0.25, 0.75, 0.259], ["Si", 0.5, 0.0, 0.259], ["Si", 0.75, 0.25, 0.259], ["Si", 0.5, 0.5, 0.259], ["Si", 0.75, 0.75, 0.259], ["Si", 0.125, 0.375, 0.2158], ["Si", 0.375, 0.125, 0.2158], ["Si", 0.125, 0.875, 0.2158], ["Si", 0.375, 0.625, 0.2158], ["Si", 0.625, 0.375, 0.2158], ["Si", 0.875, 0.125, 0.2158], ["Si", 0.625, 0.875, 0.2158], ["Si", 0.875, 0.625, 0.2158], ["Si", 0.0, 0.25, 0.1727], ["Si", 0.25, 0.0, 0.1727], ["Si", 0.0, 0.75, 0.1727], ["Si", 0.25, 0.5, 0.1727], ["Si", 0.5, 0.25, 0.1727], ["Si", 0.75, 0.0, 0.1727], ["Si", 0.5, 0.75, 0.1727], ["Si", 0.75, 0.5, 0.1727], ["Si", 0.125, 0.125, 0.1295], ["Si", 0.375, 0.375, 0.1295], ["Si", 0.125, 0.625, 0.1295], ["Si", 0.375, 0.875, 0.1295], ["Si", 0.625, 0.125, 0.1295], ["Si", 0.875, 0.375, 0.1295], ["Si", 0.625, 0.625, 0.1295], ["Si", 0.875, 0.875, 0.1295], ["Si", 0.9948, 0.0009, 0.0843], ["Si", 0.2482, 0.2504, 0.0866], ["Si", 0.9984, 0.5019, 0.0871], ["Si", 0.2399, 0.761, 0.0881], ["Si", 0.5038, 0.9941, 0.0881], ["Si", 0.7413, 0.2559, 0.0847], ["Si", 0.5027, 0.4975, 0.0856], ["Si", 0.7532, 0.746, 0.0835], ["Si", 0.1176, 0.3732, 0.0447], ["Si", 0.3795, 0.1213, 0.0476], ["Si", 0.1101, 0.869, 0.0388], ["Si", 0.3726, 0.6349, 0.0516], ["Si", 0.6179, 0.3772, 0.0355], ["Si", 0.8652, 0.1285, 0.0427], ["Si", 0.6148, 0.8636, 0.0415], ["Si", 0.8778, 0.6164, 0.0389], ["Si", 0.9696, 0.2757, 0.0006], ["Si", 0.2735, 0.9763, 0.0086], ["Si", 0.0256, 0.7071, 0.9908], ["Si", 0.2392, 0.5214, 0.0121], ["Si", 0.5051, 0.2187, 0.9973], ["Si", 0.7153, 0.0176, 0.0034], ["Si", 0.4615, 0.7551, 0.9981], ["Si", 0.7749, 0.4738, 0.9928], ["Si", 0.5377, 0.22, 0.4748], ["La", 0.7, 0.6791, 0.8148], ["O", 0.0564, 0.3318, 0.6172], ["O", 0.4158, 0.8581, 0.7663], ["O", 0.2565, 0.4752, 0.8369], ["O", 0.603, 0.4795, 0.5726], ["O", 0.1623, 0.0874, 0.6676], ["O", 0.8391, 0.6464, 0.8776], ["O", 0.053, 0.4876, 0.4714], ["N", 0.0314, 0.7997, 0.8584], ["O", 0.4373, 0.897, 0.539], ["O", 0.2478, 0.0456, 0.9627], ["O", 0.2069, 0.1773, 0.9], ["O", 0.6525, 0.4671, 0.8423], ["O", 0.0386, 0.9529, 0.7877], ["O", 0.6344, 0.1589, 0.6392], ["N", 0.4085, 0.2455, 0.9519], ["O", 0.0046, 0.833, 0.5594], ["Si", 0.5599, 0.3828, 0.87], ["Si", 0.4544, 0.6284, 0.906], ["Si", 0.0677, 0.4136, 0.5177], ["O", 0.2571, 0.4615, 0.6112], ["La", 0.5752, 0.7262, 0.5375], ["O", 0.2347, 0.4102, 0.9166], ["La", 0.0192, 0.1585, 0.82], ["O", 0.7853, 0.6716, 0.5631], ["O", 0.6734, 0.2013, 0.4537], ["O", 0.5328, 0.5103, 0.4906], ["O", 0.8812, 0.6814, 0.7686], ["O", 0.3596, 0.6454, 0.5616], ["La", 0.3522, 0.6901, 0.801], ["O", 0.3838, 0.4027, 0.5473], ["La", 0.8958, 0.8868, 0.7385], ["O", 0.8893, 0.8728, 0.4492], ["Si", 0.0207, 0.6396, 0.7554], ["Si", 0.5388, 0.2492, 0.666], ["La", 0.9302, 0.6696, 0.5152], ["O", 0.7164, 0.5927, 0.6374], ["N", 0.1336, 0.715, 0.7801], ["Si", 0.9699, 0.8938, 0.6061], ["N", 0.5781, 0.3999, 0.6605], ["O", 0.9716, 0.2509, 0.8907], ["N", 0.5858, 0.2244, 0.7179], ["Si", 0.9798, 0.6926, 0.8899], ["O", 0.9172, 0.362, 0.8157], ["O", 0.6527, 0.2845, 0.8927], ["O", 0.1682, 0.5124, 0.5374], ["La", 0.2584, 0.1947, 0.5978], ["O", 0.3309, 0.0727, 0.7463], ["N", 0.0981, 0.8486, 0.6393], ["Si", 0.1102, 0.837, 0.8139], ["O", 0.3589, 0.864, 0.9899], ["O", 0.5276, 0.984, 0.7068], ["O", 0.2935, 0.9698, 0.6123], ["N", 0.4787, 0.0759, 0.48], ["Si", 0.3914, 0.9488, 0.7278], ["O", 0.0286, 0.0496, 0.4797], ["La", 0.8061, 0.2416, 0.6864], ["O", 0.063, 0.5575, 0.8848], ["O", 0.8719, 0.3603, 0.4414], ["Si", 0.6157, 0.0815, 0.7372], ["O", 0.2372, 0.2389, 0.8074], ["Si", 0.326, 0.3573, 0.813], ["Si", 0.6682, 0.4575, 0.6222], ["La", 0.185, 0.8754, 0.9067], ["O", 0.0576, 0.5857, 0.6319], ["N", 0.6301, 0.8117, 0.6024], ["O", 0.7335, 0.5511, 0.9507], ["Si", 0.527, 0.4186, 0.5336], ["O", 0.8031, 0.3964, 0.7387], ["O", 0.6159, 0.1209, 0.9823], ["Si", 0.2075, 0.5206, 0.8839], ["O", 0.3991, 0.0363, 0.8982], ["O", 0.672, 0.9432, 0.8665], ["N", 0.0947, 0.2623, 0.525], ["O", 0.3958, 0.2133, 0.6561], ["La", 0.8416, 0.4261, 0.8899], ["O", 0.9953, 0.2514, 0.7466], ["La", 0.5221, 0.9814, 0.6231], ["O", 0.9351, 0.037, 0.6035], ["Si", 0.2946, 0.5138, 0.5648], ["O", 0.7343, 0.7194, 0.4792], ["O", 0.7674, 0.9536, 0.9598], ["O", 0.1665, 0.4172, 0.685], ["Si", 0.9318, 0.3803, 0.7652], ["O", 0.2113, 0.1775, 0.4549], ["O", 0.5797, 0.2874, 0.5192], ["La", 0.5769, 0.4411, 0.7402], ["O", 0.1864, 0.7526, 0.4824], ["La", 0.2256, 0.248, 0.7213], ["O", 0.0604, 0.2019, 0.9679], ["O", 0.3722, 0.8754, 0.4474], ["La", 0.3893, 0.0472, 0.8223], ["N", 0.594, 0.0625, 0.7898], ["O", 0.1467, 0.6138, 0.9857], ["O", 0.4489, 0.315, 0.8409], ["La", 0.2268, 0.8284, 0.5526], ["O", 0.3672, 0.4036, 0.7666], ["N", 0.5013, 0.704, 0.9498], ["Si", 0.1264, 0.4504, 0.6383], ["O", 0.0169, 0.0311, 0.9067], ["O", 0.3072, 0.891, 0.6895], ["O", 0.5453, 0.6232, 0.7718], ["La", 0.7133, 0.7576, 0.9312], ["La", 0.9039, 0.2499, 0.573], ["O", 0.7855, 0.3649, 0.6165], ["O", 0.7579, 0.8791, 0.7915], ["Si", 0.0176, 0.7154, 0.6542], ["Si", 0.7509, 0.7196, 0.6117], ["O", 0.448, 0.1234, 0.5665], ["Si", 0.2105, 0.9515, 0.6552], ["O", 0.8188, 0.092, 0.8306], ["N", 0.2435, 0.0513, 0.5279], ["N", 0.9807, 0.7408, 0.9412], ["Si", 0.3268, 0.1283, 0.928], ["O", 0.7601, 0.0521, 0.7212], ["O", 0.3522, 0.4678, 0.9827], ["N", 0.8712, 0.3646, 0.9729], ["O", 0.0173, 0.6965, 0.7049], ["N", 0.4754, 0.4684, 0.9071], ["Si", 0.1445, 0.1351, 0.4981], ["Si", 0.7066, 0.9962, 0.8185], ["Si", 0.3712, 0.3942, 0.9389], ["O", 0.9366, 0.4473, 0.5391], ["N", 0.4286, 0.3197, 0.4503], ["O", 0.2976, 0.6405, 0.8954], ["O", 0.0283, 0.4913, 0.7551], ["N", 0.8826, 0.7824, 0.6344], ["Si", 0.0652, 0.1662, 0.9186], ["La", 0.7709, 0.1019, 0.9049], ["O", 0.5223, 0.6891, 0.8654], ["Si", 0.4012, 0.0399, 0.5271], ["N", 0.2478, 0.8853, 0.8353]]}, "definitions": "The barrier for holes is the channel's valence edge less the insulator's, and that for electrons is the insulator's conduction edge less the channel's. By our own rule, the glass's valence edge passes over one filled level for every 20 anions, which in oxides usually puts it 0.2 to 0.7 eV under the highest, and with nitrogen can put it further. Its conduction edge passes over up to as many empty levels that are spread over fewer than ten atoms.", "run_times": ["r²SCAN and HSE06 on the channel's crystal in our DFT code (8 atoms): 26 s on 16 vCPUs (Intel Xeon).", "melt, quench and vibrations of the glass with PET-MAD, 6 runs (106 atoms): 914 to 2,128 s each on 4 vCPUs (AMD EPYC, Intel Xeon).", "r²SCAN relaxation of the glass in our DFT code, 6 runs (106 atoms): 327 to 614 s each on 16 vCPUs (AMD EPYC, Intel Xeon).", "levels of the glass in our DFT code, once with HSE06 and twice with dielectric-dependent PBE0, 6 runs (106 atoms): 244 to 851 s each on 16 vCPUs (AMD EPYC, Intel Xeon).", "melt and quench of the insulator on the channel with PET-MAD, 10 runs (221 atoms): 563 to 2,704 s each on 16 vCPUs (AMD EPYC, Intel Xeon).", "r²SCAN relaxation of the stack in our DFT code, 10 runs (221 atoms): 109 to 311 s each on 16 vCPUs (AMD EPYC, Intel Xeon)."]}